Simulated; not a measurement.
{"series": "Responses to fields and strains: Hf0.5Zr0.5O2 with 2 X on cation sites and 1 anion vacancy, in a cell of 32 formula units, as a (111) film at -3% strain", "what_changes": "the element X", "about": "These values are gathered from the members' own records, and the series may have further members that aren't given here. A pair of members is compared in the methods that have both. The methods disagree on it if two put it in opposite orders, each by more than any stated margin, and it's otherwise too close to tell if one is within that margin. Signs are counted likewise. A percentage is null where the mean size is within the margin. Agreement between methods doesn't show that they're right.", "quantities": [{"quantity": "the polar phase's static permittivity normal to the film", "methods_and_checks": ["DFT, for one domain at 0 K, from structures that the learned potential PET-MAD proposed. Each functional has its own relaxations. Against measurements, the static permittivity of stress-free cells in r²SCAN+rVV10 had errors of −31 to +145% (8 values) in HfO2 and its alloys and −11 to +27% (6 values) in ZrO2 and its alloys."], "members": [{"member": "Al", "note": "No value in r²SCAN+rVV10. It relaxed to a structure nearer to the tetragonal phase."}, {"member": "Y", "r²SCAN+rVV10": 23.5, "r²SCAN": 24.3, "PBEsol": 24.9, "LDA": 23.7}, {"member": "La", "r²SCAN+rVV10": 26.3, "r²SCAN": 27.4, "PBEsol": 28.6, "LDA": 27.9}, {"member": "Gd", "r²SCAN+rVV10": 23.8, "r²SCAN": 24.9, "PBEsol": 25.3, "LDA": 24.0}, {"member": "Ga", "note": "No value in r²SCAN+rVV10. It relaxed to a structure nearer to the tetragonal phase."}, {"member": "Sc", "r²SCAN+rVV10": 22.8, "r²SCAN": 23.5, "PBEsol": 24.2, "LDA": 22.9}], "agreement": {"margin": 0.3, "all methods": {"on_each_member's_sign": {"agree": 4, "disagree": 0}, "on_each_pair's_order": {"agree": 5, "disagree": 0, "too_close_to_tell": 1}}, "r²SCAN against r²SCAN+rVV10": {"on_each_member's_sign": {"agree": 4, "disagree": 0}, "on_each_pair's_order": {"agree": 5, "disagree": 0, "too_close_to_tell": 1}, "mean_difference": 0.925, "mean_absolute_difference_as_percent_of_the_mean_size": 3.8, "mean_absolute_difference_in_changes_between_members_as_percent_of_their_mean_size": 13.9}, "PBEsol against r²SCAN+rVV10": {"on_each_member's_sign": {"agree": 4, "disagree": 0}, "on_each_pair's_order": {"agree": 5, "disagree": 0, "too_close_to_tell": 1}, "mean_difference": 1.65, "mean_absolute_difference_as_percent_of_the_mean_size": 6.8, "mean_absolute_difference_in_changes_between_members_as_percent_of_their_mean_size": 25.9}, "LDA against r²SCAN+rVV10": {"on_each_member's_sign": {"agree": 4, "disagree": 0}, "on_each_pair's_order": {"agree": 5, "disagree": 0, "too_close_to_tell": 1}, "mean_difference": 0.525, "mean_absolute_difference_as_percent_of_the_mean_size": 2.2, "mean_absolute_difference_in_changes_between_members_as_percent_of_their_mean_size": 41.7}}}, {"quantity": "the polar phase's e33, in C/m²", "methods_and_checks": ["DFT, for one domain at 0 K, from structures that the learned potential PET-MAD proposed. Each functional has its own relaxations. Signs are for an axis along the polarisation, as counted from the fluorite structure. This quantity wasn't checked against measurements in HfO2 or ZrO2."], "members": [{"member": "Al", "note": "No value in r²SCAN+rVV10. It relaxed to a structure nearer to the tetragonal phase."}, {"member": "Y", "r²SCAN+rVV10": -2.34, "r²SCAN": -1.95, "PBEsol": -2.2, "LDA": -2.83}, {"member": "La", "r²SCAN+rVV10": -2.25, "r²SCAN": -1.79, "PBEsol": -2.06, "LDA": -2.76}, {"member": "Gd", "r²SCAN+rVV10": -2.43, "r²SCAN": -2.04, "PBEsol": -2.29, "LDA": -2.9}, {"member": "Ga", "note": "No value in r²SCAN+rVV10. It relaxed to a structure nearer to the tetragonal phase."}, {"member": "Sc", "r²SCAN+rVV10": -2.09, "r²SCAN": -1.78, "PBEsol": -1.99, "LDA": -2.39}], "agreement": {"margin": 0.015, "all methods": {"on_each_member's_sign": {"agree": 4, "disagree": 0}, "on_each_pair's_order": {"agree": 5, "disagree": 0, "too_close_to_tell": 1}}, "r²SCAN against r²SCAN+rVV10": {"on_each_member's_sign": {"agree": 4, "disagree": 0}, "on_each_pair's_order": {"agree": 5, "disagree": 0, "too_close_to_tell": 1}, "mean_difference": 0.387, "mean_absolute_difference_as_percent_of_the_mean_size": 17.0, "mean_absolute_difference_in_changes_between_members_as_percent_of_their_mean_size": 40.5}, "PBEsol against r²SCAN+rVV10": {"on_each_member's_sign": {"agree": 4, "disagree": 0}, "on_each_pair's_order": {"agree": 6, "disagree": 0}, "mean_difference": 0.142, "mean_absolute_difference_as_percent_of_the_mean_size": 6.3, "mean_absolute_difference_in_changes_between_members_as_percent_of_their_mean_size": 24.3}, "LDA against r²SCAN+rVV10": {"on_each_member's_sign": {"agree": 4, "disagree": 0}, "on_each_pair's_order": {"agree": 6, "disagree": 0}, "mean_difference": -0.443, "mean_absolute_difference_as_percent_of_the_mean_size": 19.4, "mean_absolute_difference_in_changes_between_members_as_percent_of_their_mean_size": 58.6}}}, {"quantity": "the polar phase's d33 with its plane clamped, in pm/V", "methods_and_checks": ["DFT, for one domain at 0 K, from structures that the learned potential PET-MAD proposed. Each functional has its own relaxations. Signs are for an axis along the polarisation, as counted from the fluorite structure. This quantity wasn't checked against measurements in HfO2 or ZrO2."], "members": [{"member": "Al", "note": "No value in r²SCAN+rVV10. It relaxed to a structure nearer to the tetragonal phase."}, {"member": "Y", "r²SCAN+rVV10": -4.92, "r²SCAN": -5.26, "PBEsol": -4.82, "LDA": -4.83}, {"member": "La", "r²SCAN+rVV10": -8.5, "r²SCAN": -8.74, "PBEsol": -8.34, "LDA": -9.33}, {"member": "Gd", "r²SCAN+rVV10": -5.68, "r²SCAN": -6.45, "PBEsol": -5.61, "LDA": -5.39}, {"member": "Ga", "note": "No value in r²SCAN+rVV10. It relaxed to a structure nearer to the tetragonal phase."}, {"member": "Sc", "r²SCAN+rVV10": -3.63, "r²SCAN": -3.81, "PBEsol": -3.6, "LDA": -3.36}], "agreement": {"margin": 0.05, "all methods": {"on_each_member's_sign": {"agree": 4, "disagree": 0}, "on_each_pair's_order": {"agree": 6, "disagree": 0}}, "r²SCAN against r²SCAN+rVV10": {"on_each_member's_sign": {"agree": 4, "disagree": 0}, "on_each_pair's_order": {"agree": 6, "disagree": 0}, "mean_difference": -0.383, "mean_absolute_difference_as_percent_of_the_mean_size": 6.7, "mean_absolute_difference_in_changes_between_members_as_percent_of_their_mean_size": 12.2}, "PBEsol against r²SCAN+rVV10": {"on_each_member's_sign": {"agree": 4, "disagree": 0}, "on_each_pair's_order": {"agree": 6, "disagree": 0}, "mean_difference": 0.09, "mean_absolute_difference_as_percent_of_the_mean_size": 1.6, "mean_absolute_difference_in_changes_between_members_as_percent_of_their_mean_size": 2.7}, "LDA against r²SCAN+rVV10": {"on_each_member's_sign": {"agree": 4, "disagree": 0}, "on_each_pair's_order": {"agree": 6, "disagree": 0}, "mean_difference": -0.045, "mean_absolute_difference_as_percent_of_the_mean_size": 6.5, "mean_absolute_difference_in_changes_between_members_as_percent_of_their_mean_size": 23.0}}}, {"quantity": "the tetragonal phase's static permittivity normal to the film, with its fourfold axis at about 55° to the film's normal", "methods_and_checks": ["DFT, for one domain at 0 K, from structures that the learned potential PET-MAD proposed. Each functional has its own relaxations. Against measurements, the static permittivity of stress-free cells in r²SCAN+rVV10 had errors of −31 to +145% (8 values) in HfO2 and its alloys and −11 to +27% (6 values) in ZrO2 and its alloys."], "members": [{"member": "Al", "note": "In every method the tetragonal cell has distorted with the cell's own period, and only 4 to 76% of the Hf and Zr that could have eight bonds keep them. That can halve its permittivity.", "r²SCAN+rVV10": 23.1, "r²SCAN": 22.3, "PBEsol": 22.7, "LDA": 76.7}, {"member": "Y", "note": "In every method the tetragonal cell has distorted with the cell's own period, and only 4 to 69% of the Hf and Zr that could have eight bonds keep them. That can halve its permittivity.", "r²SCAN+rVV10": 18.0, "LDA": 31.8}, {"member": "La", "note": "In every method the tetragonal cell has distorted with the cell's own period, and only 4 to 23% of the Hf and Zr that could have eight bonds keep them. That can halve its permittivity.", "r²SCAN+rVV10": 231.4, "r²SCAN": 36.7, "PBEsol": 24.7, "LDA": 159.4}, {"member": "Gd", "note": "In every method the tetragonal cell has distorted with the cell's own period, and only 19 to 69% of the Hf and Zr that could have eight bonds keep them. That can halve its permittivity.", "r²SCAN+rVV10": 26.8, "PBEsol": 26.4, "LDA": 38.6}, {"member": "Ga", "note": "In every method the tetragonal cell has distorted with the cell's own period, and only 8 to 23% of the Hf and Zr that could have eight bonds keep them. That can halve its permittivity.", "r²SCAN+rVV10": 28.9, "r²SCAN": 23.7, "PBEsol": 25.8, "LDA": 31.1}, {"member": "Sc", "note": "In every method the tetragonal cell has distorted with the cell's own period, and only 4 to 8% of the Hf and Zr that could have eight bonds keep them. That can halve its permittivity.", "r²SCAN+rVV10": 18.1, "r²SCAN": 17.5, "PBEsol": 18.1, "LDA": 19.6}], "agreement": {"margin": 0.3, "all methods": {"on_each_member's_sign": {"agree": 6, "disagree": 0}, "on_each_pair's_order": {"agree": 8, "disagree": 6, "too_close_to_tell": 1}}, "LDA against r²SCAN+rVV10": {"on_each_member's_sign": {"agree": 6, "disagree": 0}, "on_each_pair's_order": {"agree": 10, "disagree": 4, "too_close_to_tell": 1}, "mean_difference": 1.82, "mean_absolute_difference_as_percent_of_the_mean_size": 44.7, "mean_absolute_difference_in_changes_between_members_as_percent_of_their_mean_size": 61.1}, "PBEsol against r²SCAN+rVV10": {"on_each_member's_sign": {"agree": 5, "disagree": 0}, "on_each_pair's_order": {"agree": 7, "disagree": 3}, "mean_difference": -42.1, "mean_absolute_difference_as_percent_of_the_mean_size": 64.1, "mean_absolute_difference_in_changes_between_members_as_percent_of_their_mean_size": 96.2}, "r²SCAN against r²SCAN+rVV10": {"on_each_member's_sign": {"agree": 4, "disagree": 0}, "on_each_pair's_order": {"agree": 6, "disagree": 0}, "mean_difference": -50.3, "mean_absolute_difference_as_percent_of_the_mean_size": 66.8, "mean_absolute_difference_in_changes_between_members_as_percent_of_their_mean_size": 90.9}}}]}